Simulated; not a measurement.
{"formula": "RaGa2Te4", "space_group": "I422", "property": "Bader charges", "method": {"name": "r²SCAN+rVV10, with Bader's analysis of the density", "program": "our DFT code", "known_error": "In our tests on over 100 crystals, our DFT code's and VASP's mean charges of an element differed by 0.01 e in the median, and by about 0.3 e at most, in perchlorates, where our DFT code's match a calculation with all the electrons."}, "notes": ["A Bader charge is not an oxidation state: in a salt it's usually smaller, and in an alloy it also counts how the atoms share the space.", "Our own script averages the atoms' charges, and gives any maximum of the density on a bond between two like atoms of a non-metal or metalloid to those atoms.", "The values leave out spin–orbit coupling.", "The remaining notes are on the crystal's structure and ground state.", "Nearly all the compounds of Ra from which the hull is built are copies of like elements' compounds, so a missing competing phase is likelier than usual.", "Without spin–orbit coupling, a narrow gap in r²SCAN+rVV10 of a compound of Sb, Te, Hg or Tl can be too wide as well as too narrow.", "With spin–orbit coupling a gap in r²SCAN+rVV10 is usually too narrow, so it needn't be nearer the real one than the gap without."], "caution": "The crystal's structure or ground state is in some doubt; see the notes after the results.", "structure": {"cell": {"a": 8.681, "c": 6.738}, "sites": [["Ra", "2a", 0, 0, 0], ["Ga", "4c", 0, 0.5, 0], ["Te", "8j", 0.1655, 0.6655, 0.25]], "relaxed_in": "r²SCAN+rVV10", "starting_structure": "a calculated one, made by putting other elements into a structure from the Materials Project or the Crystallography Open Database, with its cell estimated from like compounds, by learned potentials and a fit to DFT's volumes"}, "values": {"mean_charges_e": {"Ra": 1.48, "Ga": 0.71, "Te": -0.73}, "mean_basin_volumes_Å3": {"Ra": 33.3, "Ga": 17.1, "Te": 45.3}}, "ground_state": {"method": "r²SCAN+rVV10", "program": "our DFT code", "energy_above_hull_meV_per_atom": 6, "magnetic_order": "none"}, "notes_on_the_results": {"notes": ["The basins leave out 2% of the cell, where the density is under 0.001 electrons per bohr³.", "The remaining notes are on the crystal's structure and ground state.", "The crystal lies 6 meV per atom above another structure of this formula, one built by analogy with a form of BaAl₂Te₄, in space group P4/nbm."]}, "run_times": {"this_property": ["Our DFT code, r²SCAN+rVV10 single point with Bader charges (7 atoms, 192 k-points): 40 s on 4 vCPUs (Intel Xeon)."]}}